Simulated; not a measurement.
{"formula": "TiTe4", "space_group": "P4/mcc", "property": "electron–phonon coupling and superconductivity", "method": {"name": "Harmonic phonons and their coupling to the electrons by linear response in PBEsol, with spin–orbit coupling, and then the isotropic Eliashberg equations, with an assumed μ* of 0.13, the conventional value (arXiv:cond-mat/9604124), which we take at the phonons' root mean square energy", "program": "dft", "known_error": "In our tests on 11 heavy superconductors it gave 0.4 to 3.4 times the measured transition temperatures, and typically 0.8 times."}, "notes": ["The mesh of phonons stands for a supercell 11 Å wide. The electrons' smearing of 0.4 eV, with which the phonons were calculated, can hide a weak charge-density wave. For the sums over the Fermi surface, the phonons and their coupling were interpolated onto a much denser mesh.", "A transition temperature of zero means that none was found down to 0.1 K.", "It's in PBEsol since we don't run r²SCAN's linear response with spin–orbit coupling."], "caution": "Some of these results are doubtful; see the notes after them.", "structure": {"cell": {"a": 6.469, "c": 6.994}, "sites": [["Ti", "2a", 0, 0, 0.25], ["Te", "8m", 0.1408, 0.3251, 0]], "relaxed_in": "r²SCAN+rVV10", "starting_structure": "a calculated one, made by putting other elements into a structure from the Materials Project or the Crystallography Open Database and relaxing it with the learned potential PET-OMat"}, "values": {"electron_phonon_coupling_lambda": 0.22, "lambda_by_the_element_that_moves": {"Ti": 0.06, "Te": 0.15}, "three_lowest_branches_share_of_lambda_percent": 37, "most_strongly_coupled_share_of_the_zone_that_gives_half_of_lambda_percent": 23, "superconducting_temperature_K": 0.0, "superconducting_temperature_at_other_mu_star_K": {"0.10": 0, "0.16": 0}, "superconducting_temperature_anisotropic_K": 0.0, "sommerfeld_coefficient_with_phonon_enhancement_mJ_per_K2_per_mol_of_formula_units": 3.5, "states_of_both_spins_at_fermi_level_per_eV_per_atom": 0.24, "plasma_energy_eV": 1.9, "root_mean_square_fermi_speed_1e6_m_per_s": 0.39, "coupling_weighted_logarithmic_mean_phonon_energy_meV": 9.3, "coupling_weighted_root_mean_square_phonon_energy_meV": 15, "lambda_times_mean_square_phonon_energy_meV2": 51, "phonon_energy_below_which_half_of_lambda_lies_meV": 11, "highest_phonon_energy_meV": 36}, "ground_state": {"method": "r²SCAN+rVV10", "program": "dft", "energy_above_hull_meV_per_atom": 24, "magnetic_order": "none"}, "notes_on_the_results": {"notes": ["The values aren't for the structure given, but for the one to which it relaxes again in PBEsol without dispersion forces or spin–orbit coupling, where its volume is 5.5% smaller and its cell's proportions change by 5%.", "The density of states is averaged over much less than 0.1 eV, and a mean over that range differs from it.", "With an eighth of the points on the mesh for the Fermi surface, λ comes out 12% lower. That is usually mostly the coarser mesh's own error, and no error bar. The full mesh's density of states is within 3% of the converged one. The phonons' own mesh wasn't refined. At q = (0, 0, 0.5), q = (0.5, 0, 0) and q = (0.5, 0.5, 0.5) in the reciprocal axes of the cell that is given, where a distortion would double the primitive cell, the phonons are merely interpolated, so an instability there could be missed."]}, "run_times": {"this_property": ["PBEsol single point, 2 runs (10 atoms): 4 s (36 k-points) and 18 s (320 k-points) on 4 vCPUs (AMD EPYC).", "PBEsol relaxation (10 atoms, 128 k-points, 7 steps): 14 s on 4 vCPUs (AMD EPYC 9R45).", "PBEsol+SOC DFPT electron–phonon coupling with its ground state, Boltzmann resistivity and Eliashberg equations (10 atoms, 108 k-points, 4-point q-mesh, 2,048-point fine k- and q-mesh): 50 min on 60 vCPUs (AMD EPYC).", "Together these used 50 vCPU-hours."]}}